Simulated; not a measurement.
{"formula": "MnF2", "space_group": "P4_2/mnm", "property": "the electronic and static permittivities, Born charges and optical vibrations at Γ", "method": {"name": "the dielectric response, starting from the crystal as relaxed in r²SCAN", "program": "our DFT code", "run_in": "PBEsol+U", "as_run": ["Perturbation theory here doesn't take r²SCAN with spin, so the crystal was relaxed again in PBEsol+U, with a U of 3.9 eV on Mn. Its cell is then 1.9% larger, and its gap on the k-mesh is 3.46 eV."], "in_general": "Perturbation theory gives the electronic permittivity and Born charges, without dispersion corrections. Where it can't take the ground state's functional, the crystal is relaxed in another. Harmonic vibrations give the ions' part. Against measurements, r²SCAN's electronic permittivity was typically 5% off (HSE06's 2%), at worst 31% high or 66% low, and the top frequency 3%. Across 120 crystals, r²SCAN's static permittivity was typically 4% off below 20, and 21% above. Our DFT code gives the electrons' response and force constants. A repeat uses VASP. Our own scripts take slopes where VASP gives only forces or Berry phases, impose symmetry and sum rules, find the modes, and apply Gonze and Lee's formulas.", "caveats": ["In our tests on other crystals, without a U, PBEsol's electronic permittivity was typically 10% above measurement, and more at narrow gaps."]}, "notes": ["Our DFT code calculated the response to a field and the vibrations at Γ by perturbation theory in PBEsol+U, for the relaxed crystal, in its magnetic order."], "structure": {"cell": {"a": 4.867, "c": 3.294}, "sites": [["Mn", "2a", 0, 0, 0], ["F", "4f", 0.3038, 0.3038, 0]], "relaxed_in": "r²SCAN", "starting_structure": "a measured one from the Crystallography Open Database"}, "values": {"electronic_permittivity": 2.48, "static_permittivity": 7.8, "refractive_index": 1.575, "birefringence": 0.033, "lowest_optical_vibration_at_Γ_in_cm⁻¹": 53, "highest_vibration_at_Γ_without_the_longitudinal_shift_in_cm⁻¹": 464, "highest_vibration_at_Γ_with_the_longitudinal_shift_in_cm⁻¹": 479}, "notes_on_the_results": {"notes": ["Perturbation theory here doesn't take r²SCAN with spin, so the crystal was relaxed again in PBEsol+U, with a U of 3.9 eV on Mn. Its cell is then 1.9% larger, and its gap on the k-mesh is 3.46 eV. In our tests on other crystals, without a U, PBEsol's electronic permittivity was typically 10% above measurement, and more at narrow gaps.", "Electronic permittivity ε∞, with the ions held: 2.44 in the plane of a and b and 2.55 along c, with a mean of 2.48. Well below the gap and above the vibrations, the mean gives a refractive index of 1.575, and the birefringence is 0.033, with the higher index for a field along c.", "Born charges in e, as means over directions: Mn +2.35 (principal values +2.09, +2.43 and +2.53), F −1.17 (principal values −1.57, −1.26 and −0.69).", "Static permittivity, with the ions free and the cell held: 8.20 in the plane of a and b and 7.08 along c, with a mean of 7.83. Of the 5.35 that the ions add to the mean, 2.57 comes from the vibration at 146 cm⁻¹ (kinetic energy 75% F and 25% Mn), 1.51 from that at 278 cm⁻¹ (59% F and 41% Mn) and 1.21 from that at 348 cm⁻¹ (82% F and 18% Mn). The polar vibrations' mean frequency, weighted by what each adds and taken over inverse squares, is 188 cm⁻¹.", "Optical vibrations at Γ, without the longitudinal shift, in cm⁻¹: 53, 113, 146* (×2), 211, 234 (×2), 249* (×2), 278*, 316, 325, 348* (×2), 464. Those marked * are infrared-active. The lowest one's kinetic energy is 100% F, and the highest one's 100% F. With the field that a long polar wave brings, the highest frequency in any direction is 479 cm⁻¹, and that vibration's kinetic energy is 70% F and 30% Mn."]}, "run_times": {"this_calculation": ["Our DFT code, PBEsol+U single point, 2 runs (6 atoms, spin-polarised): 8 s (175 k-points) and 36 s (448 k-points) on 4 vCPUs (Intel Xeon).", "Our DFT code, PBEsol+U relaxation (6 atoms, 175 k-points, spin-polarised, 6 steps): 25 s on 4 vCPUs (Intel Xeon).", "Our DFT code, PBEsol+U single point with band energies, 2 runs (6 atoms, 448 k-points, spin-polarised): 9 s (bands at 39 k-points) and 21 s (bands at 141 k-points) on 4 vCPUs (Intel Xeon).", "Our DFT code, PBEsol+U DFPT Γ-point phonons, permittivity and Born charges with their ground state (6 atoms, 175 k-points, spin-polarised): 97 s on 16 vCPUs (Intel Xeon).", "Together these used 32 vCPU-minutes."]}}